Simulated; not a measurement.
{"formula": "HfNiIr", "space_group": "P6_3/mmc", "property": "relaxed structure and formation energy", "method": {"name": "r²SCAN", "program": "dft", "known_error": "On alloys and other crystals with few anions or none in our tests, it missed measured formation enthalpies by 0.05 eV per atom and volumes by 1.5% on average. Its competing phases and elements may have used one too. Put on one zero, their energies agreed within 0.13 meV per atom in nine of ten, but about one magnetic run in fifty ended in another state."}, "notes": ["A learned potential took the relaxation's first steps, and DFT finished it. No distortion of lower symmetry was looked for, except any that an order of spins or orbitals brings, so the crystal may be unstable against one.", "The values with spin–orbit coupling rest on a further run, with no atom moved. All the others leave it out.", "The hull is built from a list of measured and predicted phases of these elements, in the same method. Most of those were relaxed by a learned potential and then loosely by DFT, which in a few left the potential's cell as it was.", "In our tests the cohesive energies of 22 transition metals missed by 0.4 eV per atom on average, and a compound carries its elements' errors in proportion.", "The states at the Fermi level are averaged over about 0.1 eV.", "The formation energy is relative to hcp Hf, ferromagnetic fcc Ni and fcc Ir.", "Our list of phases has no other structure of this formula, so none was compared."], "structure": {"cell": {"a": 4.329, "c": 5.434}, "sites": [["Hf", "2c", "1/3", "2/3", 0.25], ["Ni", "2d", "1/3", "2/3", 0.75], ["Ir", "2a", 0, 0, 0]], "relaxed_in": "r²SCAN", "before_relaxation": {"source": "a guess, made by putting other elements into another crystal's structure, and relaxing or resizing it with learned potentials", "space_group": "P6_3/mmc", "cell": {"a": 4.32, "c": 5.43}, "sites": [["Hf", "2c", "1/3", "2/3", 0.25], ["Ni", "2d", "1/3", "2/3", 0.75], ["Ir", "2a", 0, 0, 0]]}}, "values": {"formation_energy_eV_per_atom": -0.762, "energy_above_hull_meV_per_atom": 2, "cohesive_energy_eV_per_atom": 6.81, "band_gap_eV": 0.0, "states_at_fermi_level_per_eV_per_atom": 0.54, "unenhanced_sommerfeld_coefficient_mJ_per_K2_per_mol_of_atoms": 1.26, "density_g_per_cm3": 16.17, "volume_Å3_per_atom": 14.7, "magnetic_order": "none", "formation_energy_with_spin_orbit_eV_per_atom": -0.767, "band_gap_with_spin_orbit_eV": 0.0, "states_at_fermi_level_with_spin_orbit_per_eV_per_atom": 0.55, "dimensions_of_bonding": 3, "is_polar": false, "nearest_neighbours_Å": {"Hf–Ni": 2.5, "Ir–Ir": 2.72}, "neighbours": {"Hf": "5 Ni (3 at 2.50 and 2 at 2.72 Å) and 6 Ir at 2.84 Å", "Ni": "5 Hf (3 at 2.50 and 2 at 2.72 Å) and 6 Ir at 2.84 Å", "Ir": "2 Ir at 2.72 Å, 6 Hf at 2.84 Å and 6 Ni at 2.84 Å"}, "shortest_distances_of_other_pairs_Å": {"Hf–Hf": 3.69, "Ni–Ni": 3.69}, "lowest_mixture_of_other_formulas": [{"formula": "HfNi3", "space_group": "P6_3/mmc", "share_of_atoms": 0.444, "formation_energy_eV_per_atom": -0.501}, {"formula": "HfIr2", "space_group": "I4_1/amd", "share_of_atoms": 0.333, "formation_energy_eV_per_atom": -0.923, "structure_is_from": "OQMD"}, {"formula": "HfIr", "space_group": "Cmcm", "share_of_atoms": 0.222, "formation_energy_eV_per_atom": -1.053, "structure_is_by_analogy": true}], "energy_above_that_mixture_meV_per_atom": 2}, "notes_on_the_results": {"notes": ["The relaxed crystal is itself among the listed phases, one built by analogy with a form of ZrNiIr.", "No lower state came from starting with parallel or opposed spins."]}, "run_times": {"relaxation_and_ground_state": ["The learned potential PET-OMat, first guess at the structure, which DFT may not use (6 atoms): 9 s on 4 vCPUs (AMD EPYC).", "r²SCAN single point, 11 runs: from 7 s (6 atoms, 448 k-points, light settings) to 39 s (12 atoms, 224 k-points, spin-polarised, light settings) on 4 vCPUs (AMD EPYC), summing to 3.1 min.", "r²SCAN single point (12 atoms, 256 k-points, spin-polarised, light settings): 20 s on 16 vCPUs (AMD EPYC).", "r²SCAN relaxation (6 atoms, 567 k-points, 4 steps): 12 s on 4 vCPUs (AMD EPYC).", "r²SCAN single point with band energies (6 atoms, 567 k-points, bands at 201 k-points): 19 s on 4 vCPUs (AMD EPYC).", "r²SCAN single point with density of states (6 atoms, 294 k-points, 2,352-point k-mesh for the density of states): 20 s on 4 vCPUs (AMD EPYC).", "r²SCAN+SOC single point with density of states (6 atoms, 294 k-points, 2,352-point k-mesh for the density of states): 17 s on 16 vCPUs (AMD EPYC).", "Together these used 26 vCPU-minutes."]}}